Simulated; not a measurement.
{"formula": "K4BeAs2", "space_group": "R-3m", "property": "band gap", "method": {"name": "HSE06, without phonons or spin–orbit coupling, but for the values that name the coupling", "program": "dft", "known_error": "In our tests on 150 semiconductors to which it gave 1 to 4 eV, HSE06 missed the measured gap by 0.3 eV on average, and was up to about 1 eV too narrow in ionic ones."}, "notes": ["Coordinates of k are in the reciprocal axes of the conventional cell."], "structure": {"cell": {"a": 5.631, "c": 25.733}, "sites": [["K", "6c", 0, 0, 0.2085], ["K", "6c", 0, 0, 0.3756], ["Be", "3a", 0, 0, 0], ["As", "6c", 0, 0, 0.0803]], "relaxed_in": "r²SCAN+rVV10", "starting_structure": "a measured one from the Crystallography Open Database"}, "values": {"band_gap_eV": 1.61, "gap_type": "indirect, but nearly direct", "valence_top_at": "zone-boundary point k = (0, 0.5, 1)", "conduction_bottom_at": "Γ", "least_direct_gap_eV": 1.63, "least_direct_gap_at": "Γ", "band_gap_with_spin_orbit_eV": 1.57}, "ground_state": {"method": "r²SCAN+rVV10", "program": "dft", "energy_above_hull_meV_per_atom": 0, "band_gap_eV": 1.31, "magnetic_order": "none"}, "notes_on_the_results": {"notes": ["The gap with spin–orbit coupling is HSE06's, less the 0.04 eV that the coupling takes from the gap in r²SCAN on this structure."]}, "run_times": {"this_property": ["HSE06 single point with band energies (7 atoms, 108 k-points, bands at 3 k-points): 19 s on 16 vCPUs (AMD EPYC).", "r²SCAN single point, 2 runs (7 atoms): 5 s (49 k-points) and 6 s (196 k-points) on 4 vCPUs (AMD EPYC).", "r²SCAN single point with band energies, 2 runs (7 atoms, 49 k-points): 6 s (bands at 20 k-points) and 8 s (bands at 36 k-points) on 4 vCPUs (AMD EPYC).", "r²SCAN+SOC single point with band energies (7 atoms, 49 k-points, with a search for the band edges over many further k-points): 6 s on 16 vCPUs (AMD EPYC).", "Together these used 8.3 vCPU-minutes.", "Of these, the runs added for a study of the band edges with spin–orbit coupling (methods run: r²SCAN, r²SCAN+SOC) used 3.3 vCPU-minutes.", "A calculation may also rest on runs that weren't added for it."]}}